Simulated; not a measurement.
{"formula": "Ba2ZnF6", "space_group": "Cmce", "property": "relaxed structure and formation energy", "method": {"name": "r²SCAN", "program": "dft", "known_error": "On oxides and halides in our tests, it missed measured formation enthalpies by 0.07 eV per atom and volumes by 1% on average. Its competing phases and elements may have used any of our builds. Put on one zero, their energies agreed within 0.13 meV per atom in nine of ten, but about one magnetic run in fifty ended in another state."}, "notes": ["A learned potential took the relaxation's first steps, and DFT finished it. No distortion of lower symmetry was looked for, except any that an order of spins or orbitals brings, so the crystal may be unstable against one.", "The hull is built from a list of measured and predicted phases of these elements, in the same method. Most of those were relaxed by a learned potential and then loosely by DFT, which in a few left the potential's cell as it was.", "A label such as F1 counts that element's sites, in the structure's order.", "The formation energy is relative to bcc Ba, hcp Zn and F₂ molecules.", "The gap of a halide in r²SCAN is typically 25 to 35% too narrow, by our tests."], "caution": "Some of these results are doubtful; see the notes after them.", "structure": {"cell": {"a": 16.207, "b": 5.787, "c": 5.787}, "sites": [["Ba", "8d", 0.3491, 0, 0], ["Zn", "4a", 0, 0, 0], ["F", "8d", 0.1192, 0, 0], ["F", "8e", 0.25, 0.2483, 0.25], ["F", "8f", 0, 0.1968, 0.6968]], "relaxed_in": "r²SCAN", "before_relaxation": {"source": "a guess, made by putting other elements into another crystal's structure, and relaxing or resizing it with learned potentials", "space_group": "Cmce", "cell": {"a": 16.105, "b": 5.806, "c": 5.8}, "sites": [["Ba", "8d", 0.3491, 0, 0], ["Zn", "4a", 0, 0, 0], ["F", "8d", 0.1197, 0, 0], ["F", "8e", 0.25, 0.2484, 0.25], ["F", "8f", 0, 0.1984, 0.6978]]}}, "values": {"formation_energy_eV_per_atom": -3.669, "energy_above_hull_meV_per_atom": 0, "cohesive_energy_eV_per_atom": 4.87, "band_gap_eV": 5.77, "gap_is_direct": true, "least_direct_gap_eV": 5.77, "density_g_per_cm3": 5.56, "volume_Å3_per_atom": 15.08, "magnetic_order": "none", "dimensions_of_bonding": 3, "is_polar": false, "nearest_neighbours_Å": {"Zn–F": 1.93, "Ba–F": 2.6}, "neighbours": {"Ba": "10 F (4 at 2.60 to 2.61 and 6 at 2.93 to 2.94 Å) [2 more F at 3.48 Å]", "Zn": "6 F (2 at 1.93 and 4 at 2.09 Å) [ZnF₆ octahedron]", "F1": "1 Zn at 1.93 Å and 4 Ba at 2.94 Å", "F2": "4 Ba (2 at 2.60 and 2 at 2.61 Å)", "F3": "2 Zn at 2.09 Å (156° apart) and 2 Ba at 2.93 Å"}, "shortest_distances_of_other_pairs_Å": {"Ba–Zn": 3.79}, "lowest_mixture_of_other_formulas": [{"formula": "Ba6Zn7F26", "space_group": "C2/m", "share_of_atoms": 0.619, "formation_energy_eV_per_atom": -3.351, "structure_is_from": "the Materials Project"}, {"formula": "BaF2", "space_group": "Fm-3m", "share_of_atoms": 0.381, "formation_energy_eV_per_atom": -4.183, "structure_is_from": "the Materials Project"}], "energy_above_that_mixture_meV_per_atom": -1}, "notes_on_the_results": {"notes": ["Through its 10 F, Ba shares faces with 4 Ba, edges with 5 Ba and 4 Zn, and corners with 4 Ba. Through its 6 F, Zn shares edges with 8 Ba, and corners with 4 Zn (Zn–F–Zn 156°).", "Another structure of this formula, one from the Materials Project in space group I4/mmm, lies 5 meV per atom above the crystal, which counts as a tie, and has nearly the same volume.", "The relaxed crystal is itself among the listed phases, one built by analogy with a form of Ba₂CuF₆.", "No moments survive from a start with parallel spins.", "The band gap is direct, at Γ."]}, "run_times": {"relaxation_and_ground_state": ["The learned potential PET-MAD, first guess at the structure, which DFT may not use (18 atoms): 16 s on 4 vCPUs (Intel Xeon).", "r²SCAN single point, 2 runs (18 atoms): 16 s (36 k-points, spin-polarised) and 23 s (160 k-points) on 4 vCPUs (AMD EPYC).", "r²SCAN relaxation (18 atoms, 36 k-points, 5 steps): 18 s on 4 vCPUs (AMD EPYC).", "r²SCAN single point with band energies (18 atoms, 36 k-points, bands at 63 k-points): 14 s on 16 vCPUs (AMD EPYC).", "r²SCAN single point with band energies (18 atoms, 36 k-points, bands at 10 k-points): 10 s on 4 vCPUs (AMD EPYC).", "Together these used 9.3 vCPU-minutes."]}}